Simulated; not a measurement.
{"formula": "Ta4NiGa", "space_group": "I422", "property": "orbital make-up of the electronic states", "method": {"name": "r²SCAN, with Löwdin's projections of the states", "program": "our DFT code", "known_error": "In our tests on 61 crystals, our DFT code and VASP agreed within 0.05 eV on a centre and 1 point on a share nine times in ten, but another choice of orbitals often changes a share by 10 to 60% of itself, and typically moves a centre by 0.1 eV, or by 0.3 for an early metal's d and 0.7 for a metal's p."}, "notes": ["Our DFT code projects the states on free atoms' orbitals, made orthogonal by Löwdin's method, and our own script averages over energy, so counts and shares are approximate.", "A shell's centre is the mean energy of the middle 80% of its filled states, over all its element's atoms, and its marks are the means around their 10% and 90% points. Its count includes its share of the bonds, so a formally empty shell has one too.", "Energies are from the Fermi level, and states are counted down to −12 eV, or −17 for Ta 5d, Ga 4s and Ga 4p. A shell may have gaps between its marks, so its centre is a mean and needn't be a level. Weight in a distant band can pull a mark far out, and the centre too.", "Densities of states are of both spins, and are converged to about 5%, except beside narrow peaks and in dips. Those at the Fermi level are averaged over about 0.1 eV, so beside a steep edge they take in its tail.", "The rest of the states lies in shells that aren't named, such as most elements' outer s, or in no orbital, as between the atoms. Most metals' empty p shells aren't projected on, so their neighbours' counts and shares take in part of that weight.", "These states are calculated without spin–orbit coupling, which would split Ta 5d."], "structure": {"cell": {"a": 6.235, "c": 4.98}, "sites": [["Ta", "8j", 0.1568, 0.6568, 0.25], ["Ni", "2a", 0, 0, 0], ["Ga", "2b", 0, 0, 0.5]], "relaxed_in": "r²SCAN", "starting_structure": "a calculated one from the Open Quantum Materials Database"}, "values": {"filled_shells": {"Ta 5d": {"electrons_per_atom": 4.0, "centre_eV": -2.01, "lower_mark_eV": -4.6, "upper_mark_eV": -0.4}, "Ni 3d": {"electrons_per_atom": 8.7, "centre_eV": -2.52, "lower_mark_eV": -3.7, "upper_mark_eV": -1.0}, "Ga 4s": {"electrons_per_atom": 1.1, "centre_eV": -7.63, "lower_mark_eV": -9.0, "upper_mark_eV": -3.2}, "Ga 4p": {"electrons_per_atom": 2.7, "centre_eV": -3.28, "lower_mark_eV": -5.8, "upper_mark_eV": -0.9}}, "states_at_the_fermi_level_per_eV_per_atom": 0.91, "mean_states_per_eV_per_atom_in_ranges_from_the_fermi_level": {"−1.5 to 0 eV": 1.07, "−0.3 to 0 eV": 0.92, "0 to 0.3 eV": 0.67, "0 to 1.5 eV": 0.58}, "shares_at_the_fermi_level_percent": {"Ta 5d": 66, "Ni 3d": 12, "Ga 4p": 5, "Ga 4s": 1, "the rest": 16}, "states_at_the_fermi_level_per_eV_per_atom_of_its_element": {"Ta 5d": 0.9, "Ni 3d": 0.65, "Ga 4s": 0.03, "Ga 4p": 0.27}}, "ground_state": {"method": "r²SCAN", "program": "our DFT code", "energy_above_hull_meV_per_atom": 35, "magnetic_order": "none"}, "notes_on_the_results": {"notes": ["Within 1.5 eV of the Fermi level the density of states, per eV and atom and averaged over about 0.1 eV, is highest (1.54) at −1.40 eV. Within 1.5 eV of the Fermi level it is lowest (0.46) at +0.40 eV.", "The remaining notes are on the crystal's structure and ground state.", "The crystal lies 35 meV per atom above another structure of this formula, one from Alexandria in space group P4/mcc."]}, "run_times": {"this_property": ["Our DFT code, r²SCAN single point with density of states (6 atoms, 9×9×9 k-mesh, 17×17×17 k-mesh for the density of states): 54 s on 16 vCPUs (Intel Xeon)."]}}